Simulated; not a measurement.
{"material": "amorphous B₂Hf₂O₇ on 4H-SiC", "family": "amorphous insulators on GaN and silicon carbide", "design": {"channel": "4H-SiC", "host": "Hf", "guest": "B", "share": 0.5, "nitrogen": 0}, "what": "one cell of amorphous B₂Hf₂O₇", "formula": "Hf20B20O70", "method": "Quenched from the melt with the learned potential PET-MAD, which also gave the vibrations, and relaxed with its cell in r²SCAN (our DFT code). The gap with vibrations is from one snapshot, so its difference from the gap at rest is noisy. A gap is at Γ. It passes over one filled level for every 20 anions, and up to as many empty ones that are spread over fewer than ten atoms. The optical permittivity is from r²SCAN in VASP.", "check_against_measurements": {"summary": "Barriers for holes were compared with 18 photoemission values from three groups, mostly of simple oxides on GaN. A change of insulator within one group's values was 0.63 eV off, against 1.03 eV for predicting no change, but among the metal oxides alone it was hardly better than predicting no change. Barriers for electrons failed the same check (1.6 eV off, no better than no change), and oxynitrides, the interface's own dipole and the other properties are unchecked.", "properties": {"barrier for holes": {"bar": "missed, with an error in a change of 0.63 eV, where 0.5 was allowed and predicting no change gives 1.03", "least_change_taken_as_resolved": "0.65 eV"}}, "failed": {"barrier for electrons": "an error in a change of 1.63 eV, against a bar of 0.50 and 1.60 for predicting no change"}}, "known_limit": "Against 12 measured cases on GaN and SiC, ten of this method's conduction edges were within about 0.8 eV, as often high as low. MgO's was about 3 eV too low, and that of an oxide of Al and Ti 1.5 eV too high. So a change in the barrier for electrons between insulators was no better than predicting none.", "caveats": ["By our own rule, a cell is partly crystallised if its cations' strongest Bragg peak is over half a perfect crystal's. Glassy ones have 0.15 to 0.4 of it, and some lie between.", "The hybrid's gaps of these glasses can miss those of real films by about 2 eV either way. Silica's is 9.9 eV against a measured 8.9 (Afanas'ev and Stesmans, 2000), and MgO's barriers on GaN are 2.3 eV for holes and 0.1 for electrons, against a measured 1.2 and 2.8 (Supardan and colleagues, 2019)."], "quench_ps": 14.1, "partly_crystallised": false, "density_g_cm3": 5.459, "optical_permittivity_zz": 2.972, "gap_ev": {"r2scan": 4.958, "hse06": 6.094, "dielectric_dependent_pbe0": 7.719, "dielectric_dependent_pbe0_with_vibrations": 7.094}, "cations": {"B": {"anions_around": 3.05, "median_bond_angstrom": 1.374}, "Hf": {"anions_around": 5.9, "median_bond_angstrom": 2.092}}, "largest_force_left_ev_angstrom": 0.038, "structure_from_learned_potential": {"lattice_angstrom": [[11.467, 0.0, 0.0], [0.0, 11.467, 0.0], [0.0, 0.0, 11.467]], "sites_fractional": [["B", 0.3573, 0.3484, 0.8306], ["O", 0.3911, 0.4992, 0.4601], ["O", 0.2178, 0.3116, 0.2352], ["B", 0.8064, 0.5906, 0.8162], ["O", 0.1221, 0.903, 0.5778], ["O", 0.7222, 0.5945, 0.1973], ["O", 0.1749, 0.7713, 0.1843], ["Hf", 0.8981, 0.0469, 0.0925], ["O", 0.3669, 0.3644, 0.7158], ["O", 0.2866, 0.002, 0.653], ["O", 0.9983, 0.4214, 0.716], ["O", 0.3645, 0.176, 0.2677], ["O", 0.671, 0.4525, 0.0258], ["O", 0.9235, 0.8904, 0.7485], ["Hf", 0.7204, 0.4152, 0.2068], ["B", 0.6721, 0.566, 0.6342], ["Hf", 0.0219, 0.0502, 0.5162], ["O", 0.5519, 0.5725, 0.6121], ["B", 0.6681, 0.3051, 0.5746], ["Hf", 0.3466, 0.6168, 0.9618], ["O", 0.7857, 0.2966, 0.5513], ["B", 0.2793, 0.8093, 0.1534], ["B", 0.9124, 0.3861, 0.7836], ["O", 0.5833, 0.2789, 0.4912], ["Hf", 0.1533, 0.4945, 0.1893], ["O", 0.8324, 0.752, 0.2816], ["O", 0.4937, 0.8031, 0.4479], ["O", 0.4792, 0.0599, 0.7117], ["O", 0.8844, 0.2721, 0.8138], ["Hf", 0.6306, 0.6323, 0.0292], ["Hf", 0.5022, 0.3783, 0.0429], ["O", 0.7407, 0.0655, 0.7343], ["O", 0.9965, 0.1071, 0.6739], ["O", 0.7713, 0.6488, 0.9266], ["B", 0.4172, 0.8933, 0.463], ["B", 0.2393, 0.9219, 0.5777], ["O", 0.9551, 0.9702, 0.9485], ["Hf", 0.9954, 0.7811, 0.6351], ["O", 0.4481, 0.007, 0.4481], ["O", 0.349, 0.2687, 0.0784], ["O", 0.9719, 0.7367, 0.0304], ["Hf", 0.4612, 0.3952, 0.5783], ["B", 0.871, 0.5509, 0.5276], ["O", 0.0256, 0.3902, 0.1249], ["O", 0.9588, 0.9271, 0.2153], ["B", 0.3095, 0.2499, 0.1951], ["B", 0.3939, 0.9788, 0.699], ["Hf", 0.0048, 0.7511, 0.1925], ["Hf", 0.0824, 0.4525, 0.5681], ["O", 0.9305, 0.879, 0.4931], ["B", 0.6448, 0.0638, 0.2168], ["O", 0.5632, 0.3539, 0.2057], ["O", 0.752, 0.0139, 0.1914], ["Hf", 0.8363, 0.9361, 0.3537], ["Hf", 0.6117, 0.9643, 0.7711], ["B", 0.2196, 0.6378, 0.7144], ["O", 0.8047, 0.1381, 0.9667], ["Hf", 0.5038, 0.7095, 0.7258], ["O", 0.8326, 0.3223, 0.1028], ["O", 0.5869, 0.2662, 0.943], ["O", 0.2069, 0.5438, 0.644], ["O", 0.3083, 0.8609, 0.5019], ["O", 0.7008, 0.5856, 0.7458], ["O", 0.3239, 0.0772, 0.0031], ["O", 0.5213, 0.6751, 0.8927], ["O", 0.6235, 0.3604, 0.667], ["O", 0.9118, 0.4444, 0.4823], ["O", 0.5477, 0.0352, 0.1549], ["O", 0.7896, 0.3552, 0.3492], ["O", 0.3879, 0.4347, 0.909], ["O", 0.8367, 0.4628, 0.8431], ["O", 0.7533, 0.5613, 0.5437], ["Hf", 0.8948, 0.0742, 0.8034], ["O", 0.3353, 0.7824, 0.0436], ["O", 0.7353, 0.89, 0.9223], ["Hf", 0.4225, 0.9564, 0.0748], ["Hf", 0.8864, 0.7954, 0.897], ["O", 0.8946, 0.0866, 0.4073], ["O", 0.4215, 0.8653, 0.7315], ["O", 0.5423, 0.9316, 0.9397], ["O", 0.4747, 0.5561, 0.0734], ["O", 0.1601, 0.0915, 0.4217], ["O", 0.323, 0.6461, 0.7828], ["O", 0.1925, 0.4488, 0.4188], ["O", 0.0927, 0.2849, 0.5308], ["O", 0.6255, 0.802, 0.0801], ["O", 0.8982, 0.6668, 0.7711], ["O", 0.6373, 0.1386, 0.3066], ["B", 0.9569, 0.299, 0.1219], ["B", 0.7336, 0.6883, 0.2776], ["O", 0.1374, 0.7223, 0.7189], ["O", 0.6378, 0.8133, 0.6986], ["O", 0.3676, 0.2635, 0.4868], ["O", 0.6738, 0.9009, 0.4063], ["B", 0.604, 0.8074, 0.4004], ["O", 0.3216, 0.2402, 0.8737], ["B", 0.3286, 0.1914, 0.9803], ["B", 0.6377, 0.8739, 0.9876], ["Hf", 0.4887, 0.1596, 0.3921], ["B", 0.8278, 0.3558, 0.4585], ["O", 0.9627, 0.6217, 0.5481], ["O", 0.6365, 0.706, 0.3432], ["O", 0.3021, 0.542, 0.2749], ["O", 0.2105, 0.5546, 0.0394], ["B", 0.3002, 0.5032, 0.3852], ["O", 0.341, 0.8927, 0.2119], ["O", 0.9891, 0.1857, 0.1307], ["Hf", 0.2116, 0.2519, 0.4126], ["Hf", 0.7544, 0.3047, 0.9371], ["O", 0.0321, 0.5938, 0.2543]]}, "structure_after_r2scan": {"lattice_angstrom": [[11.591, -0.047, 0.117], [-0.047, 11.403, 0.461], [0.117, 0.461, 11.311]], "sites_fractional": [["B", 0.365, 0.3495, 0.8445], ["O", 0.3817, 0.4737, 0.451], ["O", 0.2421, 0.3241, 0.2457], ["B", 0.8022, 0.5975, 0.814], ["O", 0.1218, 0.9079, 0.5658], ["O", 0.7113, 0.6007, 0.1947], ["O", 0.1619, 0.7825, 0.1659], ["Hf", 0.8864, 0.0508, 0.0851], ["O", 0.3816, 0.3735, 0.7276], ["O", 0.2948, 0.9993, 0.621], ["O", 0.0071, 0.4418, 0.7277], ["O", 0.3717, 0.1796, 0.3076], ["O", 0.6678, 0.4612, 0.025], ["O", 0.9293, 0.9009, 0.7365], ["Hf", 0.7252, 0.4196, 0.2059], ["B", 0.6793, 0.5604, 0.6294], ["Hf", 0.0094, 0.0487, 0.5098], ["O", 0.5618, 0.5634, 0.6042], ["B", 0.6751, 0.296, 0.5826], ["Hf", 0.3429, 0.6168, 0.9586], ["O", 0.7927, 0.2944, 0.5587], ["B", 0.2747, 0.7972, 0.1462], ["B", 0.9161, 0.399, 0.7879], ["O", 0.5943, 0.2701, 0.4993], ["Hf", 0.1475, 0.4949, 0.2014], ["O", 0.8207, 0.7478, 0.2843], ["O", 0.4951, 0.7718, 0.485], ["O", 0.4974, 0.0559, 0.6284], ["O", 0.8829, 0.2823, 0.8107], ["Hf", 0.6212, 0.639, 0.024], ["Hf", 0.5028, 0.3801, 0.0551], ["O", 0.7375, 0.075, 0.7166], ["O", 0.9832, 0.1272, 0.6527], ["O", 0.7634, 0.6551, 0.9194], ["B", 0.4108, 0.858, 0.4679], ["B", 0.238, 0.9111, 0.5682], ["O", 0.9371, 0.9778, 0.9392], ["Hf", 0.9944, 0.7779, 0.6348], ["O", 0.4373, 0.9671, 0.4241], ["O", 0.3658, 0.2511, 0.0986], ["O", 0.9545, 0.7415, 0.0295], ["Hf", 0.4703, 0.3837, 0.5807], ["B", 0.8823, 0.5484, 0.5272], ["O", 0.0215, 0.3817, 0.1585], ["O", 0.9473, 0.928, 0.2139], ["B", 0.3246, 0.2473, 0.2188], ["B", 0.4053, 0.9782, 0.6555], ["Hf", 0.9958, 0.755, 0.1901], ["Hf", 0.0982, 0.464, 0.5773], ["O", 0.9289, 0.871, 0.4881], ["B", 0.6341, 0.0597, 0.2256], ["O", 0.5723, 0.3542, 0.216], ["O", 0.7433, 0.018, 0.1962], ["Hf", 0.8263, 0.9305, 0.3555], ["Hf", 0.6106, 0.9645, 0.7448], ["B", 0.2267, 0.6497, 0.7059], ["O", 0.7881, 0.1426, 0.9617], ["Hf", 0.5096, 0.7073, 0.7055], ["O", 0.8331, 0.3278, 0.0989], ["O", 0.582, 0.2773, 0.949], ["O", 0.2214, 0.5657, 0.6274], ["O", 0.3027, 0.8277, 0.5156], ["O", 0.7012, 0.5871, 0.7407], ["O", 0.3288, 0.0653, 0.024], ["O", 0.5209, 0.6779, 0.8795], ["O", 0.6297, 0.3461, 0.6765], ["O", 0.9265, 0.442, 0.4898], ["O", 0.5436, 0.0347, 0.1575], ["O", 0.7986, 0.371, 0.3544], ["O", 0.384, 0.4357, 0.9208], ["O", 0.837, 0.4704, 0.846], ["O", 0.7646, 0.5537, 0.5422], ["Hf", 0.8856, 0.0914, 0.7908], ["O", 0.332, 0.7757, 0.0361], ["O", 0.7241, 0.8915, 0.9039], ["Hf", 0.4341, 0.9393, 0.0817], ["Hf", 0.8781, 0.8047, 0.8889], ["O", 0.8797, 0.0821, 0.4032], ["O", 0.4355, 0.8757, 0.7177], ["O", 0.5372, 0.9542, 0.918], ["O", 0.4702, 0.5574, 0.0747], ["O", 0.1344, 0.1343, 0.423], ["O", 0.3281, 0.6554, 0.7729], ["O", 0.1809, 0.4568, 0.4044], ["O", 0.1563, 0.3081, 0.5857], ["O", 0.599, 0.8135, 0.0672], ["O", 0.8941, 0.6759, 0.7653], ["O", 0.6229, 0.1193, 0.3228], ["B", 0.9535, 0.2984, 0.1243], ["B", 0.7225, 0.6851, 0.279], ["O", 0.1377, 0.7232, 0.7209], ["O", 0.6448, 0.8141, 0.6873], ["O", 0.3808, 0.2424, 0.5223], ["O", 0.6691, 0.8795, 0.4243], ["B", 0.6009, 0.7858, 0.4189], ["O", 0.3334, 0.237, 0.8912], ["B", 0.3397, 0.1813, 0.0014], ["B", 0.6247, 0.8865, 0.9683], ["Hf", 0.491, 0.1313, 0.4353], ["B", 0.8373, 0.3609, 0.4647], ["O", 0.9669, 0.6258, 0.5445], ["O", 0.6252, 0.696, 0.3482], ["O", 0.2976, 0.5695, 0.2705], ["O", 0.2063, 0.5534, 0.0416], ["B", 0.2967, 0.51, 0.3761], ["O", 0.3458, 0.8587, 0.215], ["O", 0.9839, 0.1865, 0.1075], ["Hf", 0.232, 0.2695, 0.4381], ["Hf", 0.7473, 0.313, 0.9354], ["O", 0.0252, 0.5957, 0.256]]}, "run_times": ["r²SCAN and HSE06 on the channel's crystal in our DFT code (8 atoms): 8 s on 16 vCPUs (Intel Xeon).", "melt, quench and vibrations of the glass with PET-MAD, 6 runs (110 atoms): 899 to 1,088 s each on 4 vCPUs (Intel Xeon).", "r²SCAN relaxation of the glass in our DFT code, 6 runs (110 atoms): 247 to 1,365 s each on 16 vCPUs (AMD EPYC, Intel Xeon).", "levels of the glass in our DFT code, once with HSE06 and twice with dielectric-dependent PBE0, 6 runs (110 atoms): 320 to 625 s each on 16 vCPUs (AMD EPYC, Intel Xeon).", "melt and quench of the insulator on the channel with PET-MAD, 10 runs (279 atoms): 681 to 1,818 s each on 16 vCPUs (AMD EPYC, Intel Xeon).", "r²SCAN relaxation of the stack in our DFT code, 10 runs (375 atoms): 219 to 516 s each on 16 vCPUs (AMD EPYC)."]}